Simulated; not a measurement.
{"material": "amorphous SiO₂/largely crystalline HfO₂ with an oxide layer of 75% Ba and 25% Eu", "family": "dipole layers between amorphous silica and largely crystalline hafnia", "design": {"dopant": "Eu", "codopant": "Ba", "share": 75}, "added_cations_1e14_per_cm2": {"Ba": 5.44, "Eu": 1.81}, "method": "Learned potentials made this structure. NEP89 quenched the two films, and PET-MAD relaxed them, and then, with every mass set to 25 u, melted the middle of the stack at 5000 K, held it at 3200 K for 4.5 ps, cooled it to 1400 K in 9 ps and then to 100 K, and relaxed it. r²SCAN in VASP at 420 eV (PAW, Γ point, dipole correction) then relaxed it for up to 12 steps, towards 0.12 eV/Å. Atoms tagged 0 stayed where the potentials put them, and those tagged 2 moved as one body. A threshold shift is the vacuum step of a blank, which is the same stack with a layer of HfO₂, less this stack's. The learned potential is poor for open 4f shells, so it melted Y in place of Eu, and only the DFT relaxation tells the two apart. There Eu is trivalent, with its 4f electrons held in the core, so their levels are left out of the gap. Our DFT code has no PAW file of Eu, Gd or Yb with 4f in the core, so VASP calculated these cells. The undoped ones are our DFT code's.", "check_against_measurements": "This method missed its check: for six elements, differences between mean shifts were 0.32 V off, where 0.25 was allowed and predicting no change gives 0.44. That supports a large change's direction, and not its size. The other quantities are unchecked. No measured shift was compared for Ba. No measured shift was compared for Eu.", "limits": "There is no silicon channel, gate metal or fixed charge, and the layer was put at the interface by hand. The potentials have no explicit long-range electrostatics. PET-MAD's energies favour large dipoles more than r²SCAN's do, so it probably exaggerates differences between layers. The slab's free faces can set its gap. The melt's height is fixed by an assumed volume for each oxide, which the added thickness mostly repeats.", "note": "This is one small glass. Its step scatters from glass to glass by 0.6 to 1.2 V, depending on the layer, so only the mean of many is a prediction. A state's shares are of its weight inside VASP's PAW spheres, and another division would give other shares.", "zero_of_the_shifts": "The blank only adds HfO₂ to HfO₂, which should shift nothing, yet its vacuum step lies 0.26 ± 0.05 V from that of the stack with no layer, for an unknown cause. So the zero of these shifts is unsure by about that much, and those from the blank were mostly more negative than the measured ones.", "threshold_shift_of_all_cells_V": {"mean": -1.198, "standard_error": 0.086, "cells": 127, "mean_from_the_stack_with_no_layer": -0.934}, "r2SCAN": {"vacuum_step_hafnia_less_silica_eV": -1.776, "slab_gap_eV": 3.695, "highest_filled_state_shares": {"Si": 0.0, "O": 0.99, "Hf": 0.0, "Ba": 0.01, "Eu": 0.0}, "lowest_empty_state_shares": {"Si": 0.0, "O": 0.14, "Hf": 0.86, "Ba": 0.0, "Eu": 0.0}, "threshold_shift_V": -0.626, "largest_force_left_eV_per_angstrom": 0.548, "dopants": {"Ba": {"effective_coordination_number": 5.1, "oxygen_bond_angstrom": 2.704, "share_of_its_oxygens_on_Si": 0.72, "share_of_its_oxygens_on_Hf": 0.4}, "Eu": {"effective_coordination_number": 4.97, "oxygen_bond_angstrom": 2.306, "share_of_its_oxygens_on_Si": 0.36, "share_of_its_oxygens_on_Hf": 0.64}}, "Si_O_Si_bridges": 41, "oxygens_on_one_Si": 14, "O_O_bonds": 0}, "structure_from_the_learned_potentials": {"cell_angstrom": [10.5, 10.5, 30.0], "elements": "Si O O O O O Si Si Si O O Si O O O O Si O Si O O Si Si O O O Si O O Si O O Si Si O Si O Si O O Si Si Si O O O O O Si O O O O O O O O O Si O O O Si O Si O Si O O O Si O Hf Hf Hf O O O O O O O O O O O O Hf Hf Hf O O Hf Hf Hf O Hf Hf O Hf Hf O O O O O Hf O O O Hf Hf O Hf O O O Hf O Hf O O O O O O O O Hf O O O O O O Hf Hf Hf O Hf O O O O O O O Ba O Ba O Ba Ba O O Eu Eu Ba O Ba O", "tags": "11100010111010010101100000010100011110001100100101010010101101101001010122221122211221111112112221212121112211112111221221111222221221212221112211111111111111111", "positions_angstrom": [[8.854, 4.167, 11.376], [8.867, 5.137, 10.031], [4.128, 0.437, 9.696], [1.648, 9.165, 5.803], [3.771, 7.743, 5.425], [7.476, 1.032, 6.066], [2.892, 0.421, 10.813], [8.667, 5.42, 8.479], [3.623, 7.223, 14.244], [1.443, 0.049, 10.203], [3.566, 3.994, 14.371], [5.131, 8.196, 6.212], [9.015, 10.435, 14.81], [7.151, 5.95, 8.359], [3.136, 3.356, 7.368], [4.247, 7.288, 12.706], [9.757, 3.975, 6.457], [7.661, 4.576, 12.343], [4.71, 3.02, 7.34], [3.161, 1.697, 11.751], [1.854, 4.215, 9.635], [0.182, 9.459, 6.419], [2.316, 7.725, 6.121], [6.136, 0.165, 8.088], [9.752, 8.157, 6.082], [8.655, 4.036, 7.645], [6.038, 0.501, 6.529], [3.245, 9.583, 11.781], [9.465, 2.635, 5.652], [1.265, 4.952, 11.014], [4.958, 1.707, 6.402], [1.26, 6.576, 5.702], [10.224, 6.617, 6.267], [4.308, 8.385, 11.502], [0.666, 1.358, 15.546], [2.196, 4.697, 13.804], [3.127, 8.627, 14.83], [5.891, 5.716, 7.37], [1.317, 1.88, 8.67], [0.708, 3.971, 7.174], [5.51, 1.11, 9.256], [7.688, 9.578, 15.294], [0.189, 0.71, 8.829], [9.818, 6.382, 7.838], [7.97, 0.006, 12.029], [0.458, 9.828, 7.995], [9.933, 0.17, 5.703], [6.704, 1.306, 10.305], [9.016, 1.282, 6.42], [2.249, 6.311, 14.144], [6.062, 6.858, 6.196], [9.533, 0.348, 10.098], [9.345, 1.273, 8.04], [4.539, 5.926, 8.262], [3.871, 7.637, 10.116], [2.402, 7.455, 7.732], [8.721, 2.565, 11.096], [9.585, 5.311, 5.529], [9.682, 0.905, 15.941], [6.657, 9.351, 13.993], [4.741, 8.423, 7.783], [8.134, 7.871, 12.358], [8.264, 1.057, 10.831], [5.104, 2.772, 8.885], [7.168, 9.126, 12.441], [5.697, 9.625, 5.706], [1.774, 3.389, 8.239], [2.397, 4.56, 12.171], [5.662, 4.224, 6.771], [8.132, 8.121, 15.796], [3.788, 7.325, 8.538], [5.825, 8.975, 11.482], [4.493, 4.521, 24.135], [7.993, 9.773, 24.153], [6.243, 1.856, 23.038], [7.993, 0.741, 22.761], [2.728, 7.692, 20.781], [9.732, 10.495, 17.313], [6.244, 8.479, 24.522], [4.494, 3.268, 22.55], [7.996, 8.522, 22.568], [4.694, 7.423, 18.956], [0.9, 4.16, 14.532], [6.241, 5.668, 24.568], [6.24, 0.422, 24.574], [8.141, 1.925, 18.942], [6.271, 2.095, 20.959], [2.869, 6.325, 19.025], [4.674, 8.851, 20.434], [6.226, 5.928, 19.39], [4.498, 4.873, 18.934], [4.493, 0.74, 22.753], [9.526, 5.979, 19.022], [0.989, 3.322, 20.47], [4.492, 9.775, 24.15], [0.992, 0.742, 22.754], [0.993, 4.522, 24.14], [7.975, 3.301, 20.407], [4.495, 8.52, 22.567], [4.009, 4.531, 16.332], [7.991, 4.52, 24.139], [0.821, 2.322, 18.673], [2.743, 0.425, 24.571], [4.753, 2.112, 18.666], [6.261, 7.255, 20.978], [2.736, 3.162, 17.001], [2.744, 7.111, 23.047], [9.739, 3.229, 24.514], [9.785, 2.032, 20.936], [3.808, 10.124, 19.329], [4.684, 3.188, 20.346], [0.862, 8.645, 20.376], [9.746, 8.481, 24.524], [7.924, 8.562, 20.48], [10.174, 5.41, 17.271], [1.272, 10.346, 19.376], [7.993, 5.996, 22.755], [9.742, 1.859, 23.042], [6.248, 4.553, 20.797], [9.744, 7.112, 23.048], [2.745, 5.669, 24.568], [9.751, 7.286, 20.886], [9.506, 9.763, 20.304], [7.893, 7.259, 18.916], [2.808, 2.267, 20.779], [2.744, 3.229, 24.506], [0.988, 3.269, 22.556], [9.744, 0.424, 24.575], [2.743, 1.858, 23.037], [7.992, 3.269, 22.553], [4.736, 6.453, 15.163], [9.743, 5.669, 24.568], [0.994, 5.994, 22.754], [0.889, 7.335, 18.833], [0.993, 8.519, 22.566], [9.915, 0.826, 19.115], [0.993, 9.776, 24.149], [6.244, 7.111, 23.047], [6.242, 3.227, 24.507], [2.903, 1.203, 18.384], [2.044, 4.889, 20.048], [9.781, 4.501, 20.347], [4.494, 5.994, 22.75], [2.743, 8.481, 24.52], [6.823, 0.059, 16.293], [8.896, 2.303, 16.274], [6.428, 9.726, 20.099], [4.846, 8.924, 16.811], [3.244, 0.341, 16.747], [0.6, 7.664, 16.151], [5.845, 3.875, 16.386], [7.309, 6.096, 14.381], [10.286, 8.397, 10.874], [1.189, 6.493, 10.779], [10.442, 4.314, 11.735], [6.797, 2.097, 17.206], [0.532, 3.458, 16.52], [4.801, 3.68, 11.589], [7.78, 4.712, 18.812], [2.761, 0.788, 14.305], [2.795, 6.098, 17.087]]}, "structure_after_r2SCAN": {"cell_angstrom": [10.5, 10.5, 30.0], "elements": "Si O O O O O Si Si Si O O Si O O O O Si O Si O O Si Si O O O Si O O Si O O Si Si O Si O Si O O Si Si Si O O O O O Si O O O O O O O O O Si O O O Si O Si O Si O O O Si O Hf Hf Hf O O O O O O O O O O O O Hf Hf Hf O O Hf Hf Hf O Hf Hf O Hf Hf O O O O O Hf O O O Hf Hf O Hf O O O Hf O Hf O O O O O O O O Hf O O O O O O Hf Hf Hf O Hf O O O O O O O Ba O Ba O Ba Ba O O Eu Eu Ba O Ba O", "tags": "11100010111010010101100000010100011110001100100101010010101101101001010122221122211221111112112221212121112211112111221221111222221221212221112211111111111111111", "positions_angstrom": [[8.988, 4.172, 11.346], [8.932, 5.145, 10.018], [4.226, 0.465, 9.842], [1.648, 9.165, 5.803], [3.771, 7.743, 5.425], [7.476, 1.032, 6.066], [2.998, 0.409, 10.985], [8.667, 5.42, 8.479], [4.016, 7.039, 14.214], [1.559, 0.1, 10.322], [4.063, 3.853, 14.126], [5.131, 8.196, 6.212], [9.27, 10.125, 14.988], [7.151, 5.95, 8.359], [3.136, 3.356, 7.368], [4.472, 7.2, 12.647], [9.757, 3.975, 6.457], [7.769, 4.502, 12.32], [4.71, 3.02, 7.34], [3.354, 1.606, 12.0], [1.849, 4.215, 9.623], [0.182, 9.459, 6.419], [2.316, 7.725, 6.121], [6.136, 0.165, 8.088], [9.752, 8.157, 6.082], [8.655, 4.036, 7.645], [6.038, 0.501, 6.529], [3.36, 9.5, 11.858], [9.465, 2.635, 5.652], [1.401, 4.974, 11.026], [4.958, 1.707, 6.402], [1.26, 6.576, 5.702], [10.224, 6.617, 6.267], [4.446, 8.355, 11.492], [1.138, 0.876, 15.473], [2.575, 4.464, 13.742], [3.559, 8.367, 14.977], [5.891, 5.716, 7.37], [1.317, 1.88, 8.67], [0.708, 3.971, 7.174], [5.554, 1.131, 9.267], [7.736, 9.612, 15.329], [0.189, 0.71, 8.829], [9.818, 6.382, 7.838], [8.027, 0.139, 12.033], [0.458, 9.828, 7.995], [9.933, 0.17, 5.703], [6.816, 1.387, 10.234], [9.016, 1.282, 6.42], [2.678, 6.042, 14.274], [6.062, 6.858, 6.196], [9.587, 0.307, 10.082], [9.345, 1.273, 8.04], [4.539, 5.926, 8.262], [3.97, 7.655, 10.105], [2.402, 7.455, 7.732], [8.925, 2.588, 10.977], [9.585, 5.311, 5.529], [10.202, 0.472, 16.023], [6.759, 9.573, 13.971], [4.741, 8.423, 7.783], [8.283, 8.005, 12.433], [8.354, 1.108, 10.783], [5.104, 2.772, 8.885], [7.274, 9.241, 12.449], [5.697, 9.625, 5.706], [1.774, 3.389, 8.239], [2.578, 4.502, 12.103], [5.662, 4.224, 6.771], [7.771, 8.12, 15.883], [3.788, 7.325, 8.538], [5.95, 9.009, 11.482], [5.227, 3.877, 24.353], [8.727, 9.129, 24.371], [6.977, 1.212, 23.256], [8.727, 0.097, 22.979], [3.448, 6.99, 21.009], [10.422, 10.025, 17.372], [6.979, 7.835, 24.74], [5.228, 2.624, 22.768], [8.731, 7.879, 22.786], [5.483, 6.794, 19.146], [1.355, 3.823, 14.506], [6.975, 5.024, 24.786], [6.974, -0.222, 24.792], [8.834, 1.277, 19.141], [6.985, 1.422, 21.194], [3.56, 5.731, 19.25], [5.442, 8.124, 20.669], [6.929, 5.248, 19.6], [5.037, 4.319, 19.588], [5.227, 0.096, 22.971], [10.337, 5.35, 19.262], [1.623, 2.704, 20.672], [5.226, 9.131, 24.368], [1.727, 0.098, 22.972], [1.727, 3.878, 24.359], [8.666, 2.622, 20.609], [5.229, 7.876, 22.785], [4.554, 4.414, 16.121], [8.726, 3.877, 24.357], [1.563, 1.692, 18.881], [3.477, -0.219, 24.789], [5.303, 1.591, 18.898], [6.998, 6.559, 21.203], [3.344, 2.988, 16.635], [3.479, 6.467, 23.266], [10.474, 2.585, 24.732], [10.514, 1.354, 21.133], [4.499, 9.416, 19.641], [5.401, 2.547, 20.628], [1.555, 8.043, 20.63], [10.48, 7.837, 24.742], [8.651, 7.878, 20.705], [10.857, 4.991, 17.45], [1.947, 9.778, 19.738], [8.728, 5.352, 22.973], [10.476, 1.215, 23.26], [7.032, 3.878, 21.007], [10.478, 6.468, 23.267], [3.479, 5.026, 24.786], [10.498, 6.659, 21.141], [10.178, 9.067, 20.295], [8.663, 6.536, 19.18], [3.476, 1.709, 21.024], [3.478, 2.585, 24.724], [1.722, 2.625, 22.774], [10.478, -0.22, 24.793], [3.477, 1.214, 23.255], [8.726, 2.625, 22.771], [5.192, 6.241, 15.012], [10.477, 5.025, 24.786], [1.729, 5.35, 22.972], [1.586, 6.851, 19.057], [1.727, 7.876, 22.785], [10.574, 0.238, 19.238], [1.727, 9.132, 24.367], [6.978, 6.468, 23.265], [6.976, 2.583, 24.726], [3.523, 0.48, 18.863], [2.303, 4.356, 19.888], [10.374, 3.827, 20.575], [5.228, 5.35, 22.968], [3.477, 7.838, 24.739], [6.956, 0.15, 16.314], [9.487, 1.88, 16.473], [7.15, 9.035, 20.393], [5.348, 8.431, 17.036], [3.533, -0.212, 17.134], [1.501, 7.489, 16.5], [6.341, 3.866, 16.621], [7.73, 6.133, 14.293], [10.542, 8.476, 11.0], [1.386, 6.521, 10.794], [10.542, 4.424, 11.782], [7.391, 2.002, 17.406], [1.14, 3.052, 16.544], [5.039, 3.591, 11.599], [8.409, 3.971, 18.935], [3.469, 0.632, 14.623], [3.618, 5.827, 17.293]]}, "run_times": ["melt and quench of 2 cells with the learned potential PET-MAD, 64 runs (161 atoms): 1,944 to 5,264 s each on 4 vCPUs (AMD EPYC, Intel Xeon).", "r²SCAN relaxation in VASP, 128 runs (161 atoms): 1,142 to 6,429 s each on 16 vCPUs (AMD EPYC, Intel Xeon).", "HSE06 single point in VASP, 4 runs (161 atoms): 1,401 to 2,580 s each on 16 vCPUs (AMD EPYC)."]}